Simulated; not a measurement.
{"formula": "Fe2Ir4GaAl", "space_group": "P4/mmm", "property": "relaxed structure and formation energy", "method": {"name": "r²SCAN", "program": "our DFT code", "known_error": "On magnetic metals in our tests, it missed measured formation enthalpies by 0.08 eV per atom and volumes by 2% on average. Its competing phases and elements may have used any of our builds. Put on one zero, their energies agreed within 0.13 meV per atom in nine of ten, but about one magnetic run in fifty ended in another state."}, "notes": ["A learned potential took the relaxation's first steps, and DFT finished it. No distortion of lower symmetry was looked for, except any that an order of spins or orbitals brings, so the crystal may be unstable against one.", "The values with spin–orbit coupling rest on a further run, with no atom moved and the spins started along c. All the others leave it out. In our tests on six compounds, our DFT code and VASP differed by 0.01 eV per atom on average in the coupling's effect on the formation energy.", "The hull is built from a list of measured and predicted phases of these elements, in the same method. Most of those were relaxed by a learned potential and then loosely by DFT, which in a few left the potential's cell as it was.", "In our tests the cohesive energies of 22 transition metals missed by 0.4 eV per atom on average, and a compound carries its elements' errors in proportion.", "The states at the Fermi level are averaged over about 0.1 eV.", "A label such as Fe1 counts that element's sites, in the structure's order.", "Our list of phases has no other structure of this formula, so none was compared.", "r²SCAN puts the magnetic metals Cr, Fe and Co too low in energy beside many of their compounds, so one that has been made can seem unstable, most of all where that element is among its competing phases. In our tests, the formation energies of CoSb, Co₂P, Zr₂Co, HfCo₂, FeGe, FeSi and Cr₃Si lay about 0.1 to 0.2 eV per atom above measured ones, but those of Pt's alloys with Cr or Fe (CrPt₃, FePt, FePt₃ and Fe₃Pt) lay about as far below.", "r²SCAN can give a metal moments that are too large, or that the real one lacks, and can choose the wrong order."], "structure": {"cell": {"a": 4.252, "c": 6.02}, "sites": [["Fe", "1a", 0, 0, 0], ["Fe", "1d", 0.5, 0.5, 0.5], ["Ir", "4i", 0, 0.5, 0.2484], ["Ga", "1b", 0, 0, 0.5], ["Al", "1c", 0.5, 0.5, 0]], "relaxed_in": "r²SCAN", "before_relaxation": {"source": "a calculated one from the Open Quantum Materials Database", "space_group": "P4/mmm", "cell": {"a": 4.277, "c": 6.048}, "sites": [["Fe", "1a", 0, 0, 0], ["Fe", "1d", 0.5, 0.5, 0.5], ["Ir", "4i", 0, 0.5, 0.2491], ["Ga", "1b", 0, 0, 0.5], ["Al", "1c", 0.5, 0.5, 0]]}}, "values": {"formation_energy_eV_per_atom": -0.482, "energy_above_hull_meV_per_atom": 10, "cohesive_energy_eV_per_atom": 6.01, "band_gap_eV": 0.0, "states_at_fermi_level_per_eV_per_atom": 0.52, "unenhanced_sommerfeld_coefficient_mJ_per_K2_per_mol_of_atoms": 1.22, "density_g_per_cm3": 14.91, "volume_Å3_per_atom": 13.61, "magnetic_order": "ferromagnetic", "kind_of_order_is_decided_in_this_method": true, "net_moment_μB_per_formula_unit": 9.14, "formation_energy_with_spin_orbit_eV_per_atom": -0.461, "band_gap_with_spin_orbit_eV": 0.0, "states_at_fermi_level_with_spin_orbit_per_eV_per_atom": 0.5, "dimensions_of_bonding": 3, "is_polar": false, "nearest_neighbours_Å": {"Fe–Ir": 2.6, "Ir–Al": 2.6, "Ir–Ga": 2.61}, "neighbours": {"Fe1": "8 Ir at 2.60 Å, 4 Al at 3.01 Å and 2 Ga at 3.01 Å", "Fe2": "8 Ir at 2.61 Å, 4 Ga at 3.01 Å and 2 Al at 3.01 Å", "Ir": "4 Fe (2 at 2.60 and 2 at 2.61 Å), 2 Al at 2.60 Å, 2 Ga at 2.61 Å and 6 Ir (1 at 2.99, 4 at 3.01 and 1 at 3.03 Å)", "Ga": "8 Ir at 2.61 Å and 6 Fe at 3.01 Å", "Al": "8 Ir at 2.60 Å and 6 Fe at 3.01 Å"}, "lowest_mixture_of_other_formulas": [{"formula": "Ir2FeAl", "space_group": "P4/mmm", "share_of_atoms": 0.5, "formation_energy_eV_per_atom": -0.632, "structure_is_from": "our own calculations"}, {"formula": "Ir2FeGa", "space_group": "Fm-3m", "share_of_atoms": 0.5, "formation_energy_eV_per_atom": -0.35, "structure_is_from": "the Materials Project"}], "energy_above_that_mixture_meV_per_atom": 10}, "notes_on_the_results": {"notes": ["The formation energy is relative to ferromagnetic bcc Fe, fcc Ir, α-Ga and fcc Al."]}, "run_times": {"relaxation_and_ground_state": ["The learned potential PET-OMat, first guess at the structure, which DFT may not use (8 atoms): 12 s on 4 vCPUs (Intel Xeon).", "Our DFT code, r²SCAN single point, 10 runs: from 7 s (8 atoms, 96 k-points, spin-polarised) to 22 s (16 atoms, 128 k-points, spin-polarised, light settings) on 4 vCPUs (AMD EPYC), summing to 2.4 min.", "Our DFT code, r²SCAN single point, 4 runs (spin-polarised): from 10 s (16 atoms, 128 k-points, light settings) to 15 s (32 atoms, 64 k-points, light settings) on 16 vCPUs (AMD EPYC), summing to 48 s.", "Our DFT code, r²SCAN relaxation, 3 runs (spin-polarised): from 8 s (8 atoms, 360 k-points, 4 steps) to 43 s (16 atoms, 392 k-points, 6 steps) on 16 vCPUs (AMD EPYC), summing to 71 s.", "Our DFT code, r²SCAN single point with band energies (8 atoms, 768 k-points, bands at 207 k-points, spin-polarised): 15 s on 16 vCPUs (AMD EPYC).", "Our DFT code, r²SCAN single point with band energies (8 atoms, 768 k-points, bands at 31 k-points, spin-polarised): 30 s on 4 vCPUs (AMD EPYC).", "Our DFT code, r²SCAN single point with density of states (8 atoms, 245 k-points, 1,960-point k-mesh for the density of states, spin-polarised): 10 s on 16 vCPUs (AMD EPYC).", "Our DFT code, r²SCAN+SOC single point with density of states (8 atoms, 245 k-points, 1,960-point k-mesh for the density of states): 21 s on 16 vCPUs (AMD EPYC).", "Together these used 57 vCPU-minutes."]}}